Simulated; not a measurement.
{"material": "ScAs on AlN(000-1)", "family": "contacts to nitride semiconductors", "design": {"semiconductor": "AlN", "face": "(000-1)", "contact": "ScAs"}, "name": "ScAs on AlN(000-1)", "semiconductor": "AlN", "semiconductor_face": "(000-1)", "contact": "ScAs", "contact_structure": "rock salt", "contact_space_group": "Fm-3m", "spin": "none, so any magnetic order is left out", "terminating_element": null, "segregated_element": null, "method": "Periodic cells of alternating semiconductor and contact, each with two interfaces and its own orientation of the contact, which takes the strain. The learned potential PET-MAD chose each cell's endings and arrangement. Our DFT code then relaxed all but the semiconductor's middle in r²SCAN (PAW, 480 eV). A barrier joins r²SCAN's Fermi level to the bulk's HSE06 band edges through the electrostatic potential in that middle, with spin–orbit coupling in the valence edge. It is the named face's, and the interface energy is the mean of that face's and the opposite one's. The interface energy is against the bulk semiconductor and the strained contact, whose strain energy is the learned potential's, at the chemical potentials given, which are in the middle of any range that is left free, and against the pure element for any added atoms. That with no reservoir has each cell at the potentials that favour it least, of those that the two crystals allow. A relaxation has settled once its forces are under 0.12 eV/Å and the next step promises under 0.03 eV, or once they are under 0.35 eV/Å and two steps have gained under 0.03 eV.", "check_against_measurements": {"summary": "This method failed its comparison with measurements on such contacts. Against published electron barriers of 13 contacts on GaN and AlN, it was 1.16 eV off (root mean square), though studies of n-type and p-type layers differ by more than that among themselves. Within one study, the difference between two contacts was 1.00 eV off, which is worse than the 0.42 eV of predicting none. AlGaN₂, BN, most compounds and interface energies are unchecked. That comparison came before the search was made to favour stoichiometric faces, and a rerun of most of its cases was still worse than predicting none. The calculated gaps of GaN and AlN are 3.15 and 5.61 eV, against a measured 3.43 (Liu et al., MRS Proceedings) and 6.02 (Physical Review B 82, 075208, 2010). So these values are this method's, and aren't known to be a real contact's.", "properties": {}}, "notes": ["on this polar face the barrier is rough, as the potential's slope in the semiconductor's middle is followed in a straight line to the face", "arsenic's chemical potential is against its layers as r²SCAN relaxed them, which lie much further apart than in grey arsenic", "every interface is clean and at 0 K; the search lets the outer 3 to 4 Å of each crystal mix, which for a reactive metal can take up most or all of the contact, as that may be only 11 Å thick", "the search is short and can miss the lowest arrangement, and the barriers have no image lowering or band bending", "the k-mesh is shifted to leave out the zone's centre, so states at a band's very edge aren't sampled; a negative barrier means that the Fermi level lies in the band, and its size is rough", "VASP supplied the band edges' small steps from the k-mesh to the true extrema, and the spin–orbit shift", "in choosing the cells, any more or less N than a stoichiometric face has was priced at whichever end of the semiconductor's range of chemical potentials favours it least", "the search could add or remove outer atoms, so the element that meets the contact needn't be the one that usually ends this face"], "electron_barrier_eV": 2.64, "hole_barrier_eV": 2.97, "hse06_band_gap_eV": 5.61, "interface_energy_J_per_m2": 1.95, "interface_energy_with_no_reservoir_J_per_m2": 2.04, "values_are": "means over the cells", "cells_without_a_result": 0, "barrier_standard_error_eV": 0.28, "barrier_standard_error_is": "from these cells' scatter", "chemical_potentials_against_the_elements_eV": {"Al": -1.63, "N": -1.63, "Sc": -1.61, "As": -1.61}, "cells": [{"contact_face": "(111)", "contact_strains_percent": [6.1, 6.1], "area_angstrom2": 58.5, "formula": "Al63As20N63Sc20", "electron_barrier_eV": 2.35, "hole_barrier_eV": 3.26, "interface_energy_J_per_m2": 1.52, "rough_electron_barrier_at_the_opposite_face_eV": 3.03, "k_mesh": [4, 4, 1], "largest_force_eV_per_angstrom": 0.028, "relaxation_settled": true, "thickest_mixed_layer_angstrom": 0.0, "contact_atoms": 40, "contact_atoms_over_3.6_angstrom_from_the_semiconductors": 29, "structure_from_the_learned_potential": {"lattice_angstrom": [[6.212, 5.38, 0.0], [-7.765, 2.69, 0.0], [-2.321, 2.231, 38.179]], "species": ["As", "As", "As", "As", "Sc", "Sc", "Sc", "Sc", "As", "As", "As", "As", "Al", "Al", "Al", "Al", "Al", "Al", "Al", "N", "N", "N", "N", "N", "N", "N", "Al", "Al", "Al", "Al", "Al", "Al", "Al", "N", "N", "N", "N", "N", "N", "N", "Al", "Al", "Al", "Al", "Al", "Al", "Al", "N", "N", "N", "N", "N", "N", "N", "Al", "Al", "Al", "Al", "Al", "Al", "Al", "N", "N", "N", "N", "N", "N", "N", "Al", "Al", "Al", "Al", "Al", "Al", "Al", "N", "N", "N", "N", "N", "N", "N", "Al", "Al", "Al", "Al", "Al", "Al", "Al", "N", "N", "N", "N", "N", "N", "N", "Al", "Al", "Al", "Al", "Al", "Al", "Al", "N", "N", "N", "N", "N", "N", "N", "Al", "Al", "Al", "Al", "Al", "Al", "Al", "N", "N", "N", "N", "N", "N", "N", "Al", "Al", "Al", "Al", "Al", "Al", "Al", "N", "N", "N", "N", "N", "N", "N", "Sc", "Sc", "Sc", "Sc", "As", "As", "As", "As", "Sc", "Sc", "Sc", "Sc", "As", "As", "As", "As", "Sc", "Sc", "Sc", "Sc", "As", "As", "As", "As", "Sc", "Sc", "Sc", "Sc"], "cartesian_positions_angstrom": [[-2.35, 5.819, -15.494], [-5.425, 3.126, -15.494], [-1.556, 1.809, -15.495], [1.548, 4.481, -15.487], [-3.11, 3.583, -13.899], [3.836, 4.962, -13.861], [0.821, 2.258, -13.861], [-0.009, 6.221, -13.86], [6.204, 5.376, -12.693], [-4.64, 5.35, -12.442], [-0.817, 4.023, -12.441], [-3.881, 1.376, -12.44], [-0.0, -0.0, -10.295], [-3.184, 5.383, -10.3], [-4.623, 2.622, -10.299], [-1.513, 2.756, -10.299], [-0.047, 5.303, -10.259], [3.061, 5.458, -10.257], [1.644, 2.689, -10.258], [-6.169, 3.567, -9.722], [-1.593, 6.247, -9.722], [-1.558, 0.945, -9.722], [-3.107, 3.587, -9.692], [0.072, 3.534, -9.613], [1.47, 6.24, -9.612], [3.115, 3.676, -9.612], [-6.198, 3.581, -7.778], [-1.564, 6.267, -7.778], [-1.557, 0.912, -7.778], [-3.106, 3.586, -7.763], [0.019, 3.572, -7.72], [1.529, 6.267, -7.72], [3.11, 3.611, -7.719], [-1.553, 8.07, -7.213], [-1.553, 2.691, -7.178], [-4.657, 2.689, -7.178], [-3.107, 5.378, -7.179], [3.109, 5.402, -7.163], [1.57, 2.674, -7.163], [-0.022, 5.371, -7.163], [-4.659, 2.692, -5.268], [-3.103, 5.379, -5.269], [-1.554, 2.688, -5.269], [-0.007, 5.379, -5.26], [0.001, -0.001, -5.284], [1.558, 2.684, -5.26], [3.11, 5.386, -5.26], [-6.214, 3.582, -4.686], [3.108, 3.587, -4.686], [-3.106, 3.586, -4.685], [-1.556, 6.279, -4.686], [-1.548, 0.896, -4.686], [-0.0, 3.583, -4.686], [1.551, 6.276, -4.686], [-6.212, 3.586, -2.781], [3.106, 3.586, -2.781], [-3.106, 3.586, -2.781], [-1.553, 6.276, -2.781], [-1.553, 0.897, -2.781], [0.0, 3.586, -2.781], [1.553, 6.276, -2.781], [-4.659, 2.69, -2.193], [-3.106, 5.38, -2.193], [-1.553, 2.69, -2.193], [0.0, 5.38, -2.193], [0.0, 0.0, -2.193], [1.553, 2.69, -2.193], [3.106, 5.38, -2.193], [-4.659, 2.69, -0.294], [-3.106, 5.38, -0.294], [-1.553, 2.69, -0.294], [0.0, 5.38, -0.294], [0.0, 0.0, -0.294], [1.553, 2.69, -0.294], [3.106, 5.38, -0.294], [-6.212, 3.586, 0.294], [3.106, 3.586, 0.294], [-3.106, 3.586, 0.294], [-1.553, 6.276, 0.294], [-1.553, 0.897, 0.294], [0.0, 3.586, 0.294], [1.553, 6.276, 0.294], [-6.212, 3.586, 2.193], [3.106, 3.586, 2.193], [-3.106, 3.586, 2.193], [-1.553, 6.276, 2.193], [-1.553, 0.897, 2.193], [0.0, 3.586, 2.193], [1.553, 6.276, 2.193], [-4.659, 2.69, 2.781], [-3.106, 5.38, 2.781], [-1.553, 2.69, 2.781], [0.0, 5.38, 2.781], [0.0, 0.0, 2.781], [1.553, 2.69, 2.781], [3.106, 5.38, 2.781], [-4.66, 2.689, 4.673], [-3.107, 5.377, 4.674], [-1.549, 2.689, 4.674], [0.0, 5.383, 4.674], [0.002, 0.002, 4.673], [1.556, 2.688, 4.673], [3.107, 5.38, 4.67], [-6.211, 3.586, 5.295], [3.104, 3.589, 5.28], [-3.107, 3.579, 5.274], [-1.558, 6.28, 5.274], [-1.554, 0.893, 5.28], [0.007, 3.589, 5.274], [1.557, 6.276, 5.28], [-3.108, 3.559, 7.156], [0.026, 3.599, 7.156], [-1.575, 6.292, 7.156], [3.102, 3.587, 7.165], [-1.55, 0.893, 7.166], [1.556, 6.28, 7.166], [-6.212, 3.586, 7.195], [-1.52, 2.692, 7.74], [-3.121, 5.35, 7.741], [-0.017, 5.407, 7.742], [1.568, 2.695, 7.805], [-4.66, 2.675, 7.806], [-0.011, 0.009, 7.806], [3.107, 5.379, 7.806], [-3.126, 5.252, 9.596], [-1.43, 2.739, 9.595], [-0.1, 5.462, 9.599], [3.109, 5.38, 9.696], [1.594, 2.712, 9.704], [-4.654, 2.643, 9.706], [-0.04, 0.022, 9.707], [0.076, 3.705, 10.266], [-3.039, 3.464, 10.268], [-1.694, 6.28, 10.267], [-6.21, 3.584, 10.315], [-1.579, 0.963, 10.373], [3.173, 3.578, 10.38], [1.515, 6.221, 10.38], [-2.546, 2.134, 11.975], [0.992, 4.78, 11.972], [-3.078, 6.503, 11.985], [-6.203, 3.579, 12.393], [-0.076, 2.648, 13.523], [-0.694, 6.657, 13.523], [-3.86, 4.116, 13.528], [3.118, 5.372, 13.595], [-1.539, 4.473, 15.048], [-0.764, 0.43, 15.128], [2.336, 3.132, 15.131], [-4.644, 1.784, 15.13], [-2.318, 2.235, 16.587], [-6.204, 3.575, 16.598], [0.78, 4.923, 16.589], [-3.094, 6.262, 16.59], [-0.771, 6.706, 18.158], [3.117, 5.371, 18.168], [-3.864, 4.02, 18.157], [0.003, 2.683, 18.157], [-4.652, 1.782, 19.647], [-0.772, 0.439, 19.648], [-1.547, 4.47, 19.65], [2.336, 3.127, 19.633], [-3.107, 6.264, 21.223], [0.787, 4.913, 21.223], [-6.201, 3.58, 21.219], [-2.322, 2.228, 21.233]]}, "structure_relaxed_in_r2scan": {"lattice_angstrom": [[6.212, 5.38, 0.0], [-7.765, 2.69, 0.0], [-2.325, 2.235, 38.043]], "species": ["As", "As", "As", "As", "Sc", "Sc", "Sc", "Sc", "As", "As", "As", "As", "Al", "Al", "Al", "Al", "Al", "Al", "Al", "N", "N", "N", "N", "N", "N", "N", "Al", "Al", "Al", "Al", "Al", "Al", "Al", "N", "N", "N", "N", "N", "N", "N", "Al", "Al", "Al", "Al", "Al", "Al", "Al", "N", "N", "N", "N", "N", "N", "N", "Al", "Al", "Al", "Al", "Al", "Al", "Al", "N", "N", "N", "N", "N", "N", "N", "Al", "Al", "Al", "Al", "Al", "Al", "Al", "N", "N", "N", "N", "N", "N", "N", "Al", "Al", "Al", "Al", "Al", "Al", "Al", "N", "N", "N", "N", "N", "N", "N", "Al", "Al", "Al", "Al", "Al", "Al", "Al", "N", "N", "N", "N", "N", "N", "N", "Al", "Al", "Al", "Al", "Al", "Al", "Al", "N", "N", "N", "N", "N", "N", "N", "Al", "Al", "Al", "Al", "Al", "Al", "Al", "N", "N", "N", "N", "N", "N", "N", "Sc", "Sc", "Sc", "Sc", "As", "As", "As", "As", "Sc", "Sc", "Sc", "Sc", "As", "As", "As", "As", "Sc", "Sc", "Sc", "Sc", "As", "As", "As", "As", "Sc", "Sc", "Sc", "Sc"], "cartesian_positions_angstrom": [[-2.349, 5.817, -15.471], [-5.431, 3.127, -15.472], [-1.56, 1.802, -15.471], [1.549, 4.481, -15.462], [-3.123, 3.587, -13.899], [3.851, 4.944, -13.868], [0.789, 2.249, -13.869], [-0.017, 6.235, -13.867], [6.214, 5.379, -12.67], [-4.647, 5.34, -12.44], [-0.827, 4.035, -12.437], [-3.862, 1.373, -12.436], [-0.0, -0.0, -10.276], [-3.186, 5.382, -10.306], [-4.622, 2.618, -10.304], [-1.509, 2.758, -10.304], [-0.052, 5.301, -10.262], [3.063, 5.465, -10.261], [1.648, 2.684, -10.264], [-6.166, 3.564, -9.712], [-1.595, 6.248, -9.712], [-1.557, 0.947, -9.712], [-3.106, 3.586, -9.69], [0.077, 3.53, -9.61], [1.465, 6.238, -9.607], [3.117, 3.681, -9.61], [-6.194, 3.581, -7.788], [-1.567, 6.264, -7.788], [-1.556, 0.915, -7.788], [-3.106, 3.587, -7.778], [0.023, 3.57, -7.732], [1.528, 6.265, -7.73], [3.109, 3.614, -7.733], [-1.553, 8.069, -7.207], [-1.553, 2.694, -7.172], [-4.656, 2.688, -7.172], [-3.11, 5.378, -7.172], [3.109, 5.404, -7.155], [1.573, 2.675, -7.155], [-0.023, 5.37, -7.155], [-4.658, 2.691, -5.274], [-3.105, 5.378, -5.274], [-1.554, 2.69, -5.274], [-0.009, 5.378, -5.263], [0.0, 0.0, -5.29], [1.558, 2.683, -5.263], [3.109, 5.388, -5.263], [-6.213, 3.58, -4.68], [3.108, 3.589, -4.678], [-3.106, 3.586, -4.678], [-1.557, 6.281, -4.679], [-1.547, 0.898, -4.68], [0.001, 3.583, -4.678], [1.549, 6.277, -4.678], [-6.212, 3.586, -2.781], [3.106, 3.586, -2.781], [-3.106, 3.586, -2.781], [-1.553, 6.276, -2.781], [-1.553, 0.897, -2.781], [0.0, 3.586, -2.781], [1.553, 6.276, -2.781], [-4.659, 2.69, -2.193], [-3.106, 5.38, -2.193], [-1.553, 2.69, -2.193], [0.0, 5.38, -2.193], [0.0, 0.0, -2.193], [1.553, 2.69, -2.193], [3.106, 5.38, -2.193], [-4.659, 2.69, -0.294], [-3.106, 5.38, -0.294], [-1.553, 2.69, -0.294], [0.0, 5.38, -0.294], [0.0, 0.0, -0.294], [1.553, 2.69, -0.294], [3.106, 5.38, -0.294], [-6.212, 3.586, 0.294], [3.106, 3.586, 0.294], [-3.106, 3.586, 0.294], [-1.553, 6.276, 0.294], [-1.553, 0.897, 0.294], [0.0, 3.586, 0.294], [1.553, 6.276, 0.294], [-6.212, 3.586, 2.193], [3.106, 3.586, 2.193], [-3.106, 3.586, 2.193], [-1.553, 6.276, 2.193], [-1.553, 0.897, 2.193], [0.0, 3.586, 2.193], [1.553, 6.276, 2.193], [-4.659, 2.69, 2.781], [-3.106, 5.38, 2.781], [-1.553, 2.69, 2.781], [0.0, 5.38, 2.781], [0.0, 0.0, 2.781], [1.553, 2.69, 2.781], [3.106, 5.38, 2.781], [-4.662, 2.689, 4.678], [-3.109, 5.378, 4.681], [-1.55, 2.687, 4.681], [0.001, 5.383, 4.681], [0.001, 0.003, 4.678], [1.555, 2.687, 4.678], [3.106, 5.379, 4.675], [-6.212, 3.586, 5.288], [3.102, 3.59, 5.274], [-3.108, 3.579, 5.264], [-1.558, 6.281, 5.265], [-1.554, 0.891, 5.274], [0.008, 3.588, 5.264], [1.558, 6.277, 5.274], [-3.11, 3.558, 7.158], [0.027, 3.597, 7.159], [-1.575, 6.294, 7.159], [3.101, 3.588, 7.172], [-1.552, 0.891, 7.172], [1.557, 6.279, 7.172], [-6.212, 3.586, 7.201], [-1.521, 2.692, 7.715], [-3.12, 5.351, 7.717], [-0.018, 5.405, 7.717], [1.567, 2.694, 7.792], [-4.662, 2.675, 7.79], [-0.011, 0.009, 7.791], [3.106, 5.379, 7.796], [-3.122, 5.253, 9.584], [-1.437, 2.739, 9.582], [-0.101, 5.457, 9.585], [3.107, 5.379, 9.715], [1.588, 2.72, 9.714], [-4.648, 2.641, 9.712], [-0.047, 0.014, 9.714], [0.063, 3.704, 10.232], [-3.036, 3.472, 10.229], [-1.687, 6.272, 10.232], [-6.212, 3.584, 10.289], [-1.574, 0.972, 10.343], [3.179, 3.568, 10.35], [1.503, 6.219, 10.346], [-2.469, 2.155, 12.004], [0.921, 4.839, 12.002], [-3.107, 6.428, 12.008], [-6.204, 3.579, 12.368], [-0.063, 2.66, 13.493], [-0.708, 6.662, 13.492], [-3.852, 4.106, 13.491], [3.115, 5.373, 13.541], [-1.542, 4.475, 15.072], [-0.766, 0.43, 15.123], [2.328, 3.137, 15.129], [-4.642, 1.789, 15.128], [-2.314, 2.236, 16.544], [-6.202, 3.577, 16.557], [0.782, 4.927, 16.548], [-3.096, 6.264, 16.545], [-0.766, 6.714, 18.11], [3.122, 5.372, 18.115], [-3.863, 4.026, 18.108], [0.011, 2.687, 18.11], [-4.652, 1.785, 19.568], [-0.772, 0.439, 19.571], [-1.548, 4.473, 19.572], [2.337, 3.13, 19.558], [-3.107, 6.268, 21.125], [0.781, 4.917, 21.124], [-6.203, 3.58, 21.123], [-2.325, 2.232, 21.13]]}}, {"contact_face": "(100)", "contact_strains_percent": [2.1, -1.7], "area_angstrom2": 75.2, "formula": "Al81As29N81Sc30", "electron_barrier_eV": 2.92, "hole_barrier_eV": 2.69, "interface_energy_J_per_m2": 2.39, "rough_electron_barrier_at_the_opposite_face_eV": 2.08, "k_mesh": [6, 2, 1], "largest_force_eV_per_angstrom": 0.077, "relaxation_settled": true, "thickest_mixed_layer_angstrom": 0.0, "contact_atoms": 59, "contact_atoms_over_3.6_angstrom_from_the_semiconductors": 40, "structure_from_the_learned_potential": {"lattice_angstrom": [[4.659, 2.69, 0.0], [-9.318, 10.759, 0.0], [5.496, -2.584, 39.262]], "species": ["As", "As", "As", "As", "As", "Sc", "Sc", "Sc", "Sc", "Sc", "Sc", "Sc", "Sc", "Sc", "Sc", "As", "As", "As", "As", "As", "Al", "Al", "Al", "Al", "Al", "Al", "Al", "Al", "Al", "N", "N", "N", "N", "N", "N", "N", "N", "N", "Al", "Al", "Al", "Al", "Al", "Al", "Al", "Al", "Al", "N", "N", "N", "N", "N", "N", "N", "N", "N", "Al", "Al", "Al", "Al", "Al", "Al", "Al", "Al", "Al", "N", "N", "N", "N", "N", "N", "N", "N", "N", "Al", "Al", "Al", "Al", "Al", "Al", "Al", "Al", "Al", "N", "N", "N", "N", "N", "N", "N", "N", "N", "Al", "Al", "Al", "Al", "Al", "Al", "Al", "Al", "Al", "N", "N", "N", "N", "N", "N", "N", "N", "N", "Al", "Al", "Al", "Al", "Al", "Al", "Al", "Al", "Al", "N", "N", "N", "N", "N", "N", "N", "N", "N", "Al", "Al", "Al", "Al", "Al", "Al", "Al", "Al", "Al", "N", "N", "N", "N", "N", "N", "N", "N", "N", "Al", "Al", "Al", "Al", "Al", "Al", "Al", "Al", "Al", "N", "N", "N", "N", "N", "N", "N", "N", "N", "Al", "Al", "Al", "Al", "Al", "Al", "Al", "Al", "Al", "N", "N", "N", "N", "N", "N", "N", "N", "N", "Sc", "As", "As", "Sc", "Sc", "Sc", "Sc", "As", "As", "As", "As", "As", "As", "Sc", "Sc", "Sc", "Sc", "As", "Sc", "Sc", "Sc", "Sc", "Sc", "Sc", "As", "As", "As", "As", "As", "Sc", "Sc", "Sc", "Sc", "Sc", "As", "As", "As", "As", "As"], "cartesian_positions_angstrom": [[0.274, 6.613, -15.715], [-3.461, 7.701, -15.692], [3.052, 1.778, -15.676], [-7.158, 8.785, -15.646], [-0.64, 2.875, -15.679], [-2.062, 5.275, -15.666], [-1.128, 9.036, -15.648], [0.716, 0.43, -15.632], [1.697, 4.22, -15.65], [-4.825, 10.137, -15.609], [0.268, 6.652, -13.162], [-3.427, 7.675, -13.145], [3.049, 1.773, -13.124], [-7.102, 8.822, -13.089], [-0.582, 2.906, -13.109], [0.679, 0.41, -12.721], [-2.059, 5.267, -12.699], [-1.132, 9.045, -12.688], [-4.73, 10.167, -12.521], [1.77, 4.289, -12.524], [-4.676, 8.065, -10.243], [-0.006, 5.363, -10.248], [1.574, 2.712, -10.254], [-6.177, 10.764, -10.249], [-3.052, 5.39, -10.252], [-1.517, 8.107, -10.25], [0.04, 0.023, -10.23], [-1.612, 2.638, -10.169], [-3.181, 10.732, -10.164], [-6.248, 8.946, -9.718], [-0.033, 3.562, -9.72], [1.59, 0.915, -9.667], [-1.524, 6.309, -9.668], [-4.615, 6.279, -9.665], [1.535, 6.283, -9.67], [-3.11, 8.944, -9.668], [3.129, 3.559, -9.627], [-4.67, 11.691, -9.623], [-6.221, 8.963, -7.729], [-0.006, 3.58, -7.731], [-1.544, 6.286, -7.726], [-4.645, 6.276, -7.724], [-7.755, 11.661, -7.72], [1.544, 6.284, -7.718], [-3.104, 8.953, -7.716], [3.114, 3.575, -7.7], [-4.665, 11.668, -7.698], [-1.558, 2.69, -7.196], [-0.001, 5.371, -7.195], [-3.108, 10.752, -7.194], [-4.666, 8.07, -7.194], [-6.212, 10.751, -7.183], [1.547, 2.692, -7.184], [-1.543, 8.074, -7.182], [-3.095, 5.384, -7.182], [0.013, 0.007, -7.163], [-6.212, 10.755, -5.251], [-4.66, 8.069, -5.257], [-3.105, 10.756, -5.256], [-3.102, 5.382, -5.253], [-1.548, 8.07, -5.253], [-1.554, 2.691, -5.257], [0.0, 5.377, -5.258], [0.005, 0.003, -5.244], [1.55, 2.691, -5.252], [1.557, 0.898, -4.693], [-6.213, 8.962, -4.699], [-4.658, 11.653, -4.7], [-4.657, 6.277, -4.699], [-3.106, 8.963, -4.702], [-3.107, 3.586, -4.702], [-1.55, 6.276, -4.698], [3.105, 3.587, -4.7], [-0.003, 3.586, -4.699], [1.553, 0.897, -2.781], [-6.212, 8.966, -2.781], [-4.659, 11.656, -2.781], [-4.659, 6.276, -2.781], [-3.106, 8.966, -2.781], [-3.106, 3.586, -2.781], [-1.553, 6.276, -2.781], [3.106, 3.586, -2.781], [0.0, 3.586, -2.781], [-6.212, 10.759, -2.193], [-4.659, 8.069, -2.193], [-3.106, 10.759, -2.193], [-3.106, 5.38, -2.193], [-1.553, 8.069, -2.193], [-1.553, 2.69, -2.193], [0.0, 5.38, -2.193], [0.0, 0.0, -2.193], [1.553, 2.69, -2.193], [-6.212, 10.759, -0.294], [-4.659, 8.069, -0.294], [-3.106, 10.759, -0.294], [-3.106, 5.38, -0.294], [-1.553, 8.069, -0.294], [-1.553, 2.69, -0.294], [0.0, 5.38, -0.294], [0.0, 0.0, -0.294], [1.553, 2.69, -0.294], [1.553, 0.897, 0.294], [-6.212, 8.966, 0.294], [-4.659, 11.656, 0.294], [-4.659, 6.276, 0.294], [-3.106, 8.966, 0.294], [-3.106, 3.586, 0.294], [-1.553, 6.276, 0.294], [3.106, 3.586, 0.294], [0.0, 3.586, 0.294], [1.553, 0.897, 2.193], [-6.212, 8.966, 2.193], [-4.659, 11.656, 2.193], [-4.659, 6.276, 2.193], [-3.106, 8.966, 2.193], [-3.106, 3.586, 2.193], [-1.553, 6.276, 2.193], [3.106, 3.586, 2.193], [0.0, 3.586, 2.193], [-6.212, 10.759, 2.781], [-4.659, 8.069, 2.781], [-3.106, 10.759, 2.781], [-3.106, 5.38, 2.781], [-1.553, 8.069, 2.781], [-1.553, 2.69, 2.781], [0.0, 5.38, 2.781], [0.0, 0.0, 2.781], [1.553, 2.69, 2.781], [-6.216, 10.756, 4.681], [-4.663, 8.073, 4.678], [-3.108, 10.76, 4.68], [-3.103, 5.381, 4.678], [-1.55, 8.083, 4.671], [-1.551, 2.684, 4.678], [0.014, 5.375, 4.671], [-0.005, -0.002, 4.681], [1.554, 2.687, 4.68], [1.548, 0.893, 5.284], [-6.218, 8.966, 5.294], [-4.664, 11.652, 5.284], [-4.656, 6.285, 5.276], [-3.114, 8.97, 5.278], [-3.096, 3.583, 5.277], [-1.537, 6.285, 5.228], [3.104, 3.58, 5.294], [0.0, 3.577, 5.278], [-1.517, 6.297, 7.091], [1.542, 0.9, 7.172], [-4.662, 11.644, 7.172], [-3.131, 8.965, 7.172], [-0.014, 3.566, 7.172], [-3.081, 3.587, 7.176], [-4.647, 6.297, 7.177], [-6.22, 8.957, 7.197], [3.095, 3.583, 7.197], [-3.046, 5.414, 7.681], [-1.559, 8.073, 7.723], [0.001, 5.372, 7.723], [-4.658, 13.431, 7.791], [-6.227, 10.768, 7.791], [1.538, 2.683, 7.802], [-3.12, 10.75, 7.802], [-4.672, 8.077, 7.815], [-1.553, 2.673, 7.815], [-2.947, 5.471, 9.539], [-1.551, 8.097, 9.59], [0.026, 5.366, 9.59], [-6.237, 10.735, 9.663], [4.626, 2.678, 9.663], [1.516, 2.72, 9.701], [-3.097, 10.71, 9.702], [-4.686, 8.023, 9.753], [-1.606, 2.689, 9.754], [-3.156, 3.71, 10.128], [-4.577, 6.169, 10.128], [1.513, 0.898, 10.284], [-4.677, 11.619, 10.286], [-3.101, 8.913, 10.308], [-0.041, 3.615, 10.308], [3.102, 3.53, 10.309], [-6.262, 8.989, 10.31], [-1.41, 6.357, 10.34], [0.184, 7.278, 11.586], [1.25, 1.206, 12.264], [-4.536, 11.231, 12.268], [3.279, 3.045, 12.425], [-6.591, 9.383, 12.426], [-3.166, 8.827, 12.434], [-0.147, 3.602, 12.434], [1.921, 5.297, 12.827], [-5.322, 7.077, 12.829], [3.461, 2.708, 15.28], [-6.79, 9.706, 15.283], [-3.075, 8.605, 15.353], [-0.293, 3.788, 15.35], [-4.47, 11.061, 15.399], [1.136, 1.352, 15.392], [2.022, 5.158, 15.446], [-5.392, 7.238, 15.45], [-4.032, 4.84, 15.44], [-1.699, 6.19, 15.613], [-4.018, 4.848, 18.168], [-0.272, 3.756, 18.12], [-6.793, 9.688, 18.075], [-3.09, 8.637, 18.126], [3.445, 2.711, 18.07], [2.051, 5.109, 18.175], [1.124, 1.351, 18.09], [-5.417, 7.284, 18.181], [-1.688, 6.193, 18.219], [-4.474, 11.05, 18.1], [-1.678, 6.198, 20.896], [2.05, 5.113, 20.852], [-4.47, 11.044, 20.834], [-5.412, 7.276, 20.862], [1.12, 1.35, 20.817], [-0.28, 3.768, 20.903], [3.452, 2.691, 20.871], [-3.083, 8.622, 20.911], [-4.008, 4.852, 20.947], [-6.802, 9.702, 20.887]]}, "structure_relaxed_in_r2scan": {"lattice_angstrom": [[4.659, 2.69, 0.0], [-9.318, 10.759, 0.0], [5.487, -2.58, 39.277]], "species": ["As", "As", "As", "As", "As", "Sc", "Sc", "Sc", "Sc", "Sc", "Sc", "Sc", "Sc", "Sc", "Sc", "As", "As", "As", "As", "As", "Al", "Al", "Al", "Al", "Al", "Al", "Al", "Al", "Al", "N", "N", "N", "N", "N", "N", "N", "N", "N", "Al", "Al", "Al", "Al", "Al", "Al", "Al", "Al", "Al", "N", "N", "N", "N", "N", "N", "N", "N", "N", "Al", "Al", "Al", "Al", "Al", "Al", "Al", "Al", "Al", "N", "N", "N", "N", "N", "N", "N", "N", "N", "Al", "Al", "Al", "Al", "Al", "Al", "Al", "Al", "Al", "N", "N", "N", "N", "N", "N", "N", "N", "N", "Al", "Al", "Al", "Al", "Al", "Al", "Al", "Al", "Al", "N", "N", "N", "N", "N", "N", "N", "N", "N", "Al", "Al", "Al", "Al", "Al", "Al", "Al", "Al", "Al", "N", "N", "N", "N", "N", "N", "N", "N", "N", "Al", "Al", "Al", "Al", "Al", "Al", "Al", "Al", "Al", "N", "N", "N", "N", "N", "N", "N", "N", "N", "Al", "Al", "Al", "Al", "Al", "Al", "Al", "Al", "Al", "N", "N", "N", "N", "N", "N", "N", "N", "N", "Al", "Al", "Al", "Al", "Al", "Al", "Al", "Al", "Al", "N", "N", "N", "N", "N", "N", "N", "N", "N", "Sc", "As", "As", "Sc", "Sc", "Sc", "Sc", "As", "As", "As", "As", "As", "As", "Sc", "Sc", "Sc", "Sc", "As", "Sc", "Sc", "Sc", "Sc", "Sc", "Sc", "As", "As", "As", "As", "As", "Sc", "Sc", "Sc", "Sc", "Sc", "As", "As", "As", "As", "As"], "cartesian_positions_angstrom": [[0.27, 6.614, -15.722], [-3.46, 7.69, -15.706], [3.065, 1.782, -15.675], [-7.164, 8.783, -15.666], [-0.639, 2.866, -15.695], [-2.055, 5.27, -15.699], [-1.128, 9.037, -15.685], [0.74, 0.439, -15.674], [1.69, 4.219, -15.683], [-4.828, 10.125, -15.65], [0.263, 6.63, -13.156], [-3.449, 7.672, -13.144], [3.062, 1.78, -13.105], [-7.075, 8.814, -13.103], [-0.57, 2.926, -13.126], [0.709, 0.421, -12.727], [-2.069, 5.272, -12.739], [-1.133, 9.023, -12.736], [-4.711, 10.175, -12.634], [1.794, 4.296, -12.637], [-4.654, 8.055, -10.315], [-0.012, 5.39, -10.318], [1.594, 2.678, -10.301], [-6.2, 10.799, -10.296], [-3.084, 5.384, -10.281], [-1.54, 8.088, -10.279], [0.01, 0.007, -10.252], [-1.603, 2.65, -10.222], [-3.163, 10.738, -10.219], [-6.228, 8.969, -9.725], [-0.007, 3.569, -9.732], [1.557, 0.898, -9.634], [-1.549, 6.294, -9.658], [-4.643, 6.271, -9.656], [1.544, 6.279, -9.659], [-3.108, 8.959, -9.656], [3.118, 3.574, -9.626], [-4.664, 11.675, -9.624], [-6.215, 8.968, -7.781], [-0.001, 3.582, -7.784], [-1.551, 6.281, -7.76], [-4.654, 6.276, -7.759], [-7.763, 11.657, -7.744], [1.546, 6.28, -7.755], [-3.106, 8.959, -7.753], [3.109, 3.58, -7.735], [-4.663, 11.663, -7.733], [-1.552, 2.694, -7.182], [-0.002, 5.371, -7.184], [-3.102, 10.759, -7.18], [-4.667, 8.072, -7.182], [-6.212, 10.752, -7.169], [1.546, 2.694, -7.171], [-1.551, 8.071, -7.17], [-3.104, 5.381, -7.17], [0.003, 0.002, -7.15], [-6.212, 10.755, -5.266], [-4.662, 8.07, -5.274], [-3.103, 10.758, -5.272], [-3.105, 5.38, -5.269], [-1.552, 8.069, -5.268], [-1.553, 2.694, -5.273], [-0.001, 5.376, -5.275], [0.001, 0.001, -5.256], [1.549, 2.692, -5.267], [1.556, 0.898, -4.681], [-6.212, 8.964, -4.682], [-4.657, 11.653, -4.684], [-4.659, 6.278, -4.684], [-3.108, 8.965, -4.687], [-3.108, 3.585, -4.687], [-1.551, 6.275, -4.685], [3.104, 3.59, -4.684], [-0.002, 3.587, -4.682], [1.553, 0.897, -2.781], [-6.212, 8.966, -2.781], [-4.659, 11.656, -2.781], [-4.659, 6.276, -2.781], [-3.106, 8.966, -2.781], [-3.106, 3.586, -2.781], [-1.553, 6.276, -2.781], [3.106, 3.586, -2.781], [0.0, 3.586, -2.781], [-6.212, 10.759, -2.193], [-4.659, 8.069, -2.193], [-3.106, 10.759, -2.193], [-3.106, 5.38, -2.193], [-1.553, 8.069, -2.193], [-1.553, 2.69, -2.193], [0.0, 5.38, -2.193], [0.0, 0.0, -2.193], [1.553, 2.69, -2.193], [-6.212, 10.759, -0.294], [-4.659, 8.069, -0.294], [-3.106, 10.759, -0.294], [-3.106, 5.38, -0.294], [-1.553, 8.069, -0.294], [-1.553, 2.69, -0.294], [0.0, 5.38, -0.294], [0.0, 0.0, -0.294], [1.553, 2.69, -0.294], [1.553, 0.897, 0.294], [-6.212, 8.966, 0.294], [-4.659, 11.656, 0.294], [-4.659, 6.276, 0.294], [-3.106, 8.966, 0.294], [-3.106, 3.586, 0.294], [-1.553, 6.276, 0.294], [3.106, 3.586, 0.294], [0.0, 3.586, 0.294], [1.553, 0.897, 2.193], [-6.212, 8.966, 2.193], [-4.659, 11.656, 2.193], [-4.659, 6.276, 2.193], [-3.106, 8.966, 2.193], [-3.106, 3.586, 2.193], [-1.553, 6.276, 2.193], [3.106, 3.586, 2.193], [0.0, 3.586, 2.193], [-6.212, 10.759, 2.781], [-4.659, 8.069, 2.781], [-3.106, 10.759, 2.781], [-3.106, 5.38, 2.781], [-1.553, 8.069, 2.781], [-1.553, 2.69, 2.781], [0.0, 5.38, 2.781], [0.0, 0.0, 2.781], [1.553, 2.69, 2.781], [-6.216, 10.755, 4.687], [-4.662, 8.071, 4.684], [-3.108, 10.758, 4.686], [-3.105, 5.38, 4.69], [-1.548, 8.084, 4.678], [-1.553, 2.686, 4.684], [0.014, 5.376, 4.678], [-0.006, -0.002, 4.687], [1.552, 2.688, 4.686], [1.548, 0.894, 5.274], [-6.218, 8.966, 5.282], [-4.663, 11.652, 5.274], [-4.657, 6.287, 5.273], [-3.113, 8.968, 5.268], [-3.096, 3.582, 5.273], [-1.536, 6.286, 5.217], [3.103, 3.581, 5.282], [-0.001, 3.579, 5.268], [-1.517, 6.297, 7.089], [1.541, 0.902, 7.174], [-4.66, 11.642, 7.174], [-3.129, 8.962, 7.173], [-0.015, 3.568, 7.172], [-3.081, 3.586, 7.193], [-4.647, 6.298, 7.193], [-6.219, 8.958, 7.195], [3.096, 3.584, 7.195], [-3.044, 5.416, 7.655], [-1.562, 8.07, 7.71], [-0.003, 5.371, 7.71], [-4.659, 13.43, 7.767], [-6.229, 10.767, 7.767], [1.539, 2.688, 7.779], [-3.114, 10.748, 7.78], [-4.672, 8.083, 7.802], [-1.548, 2.67, 7.801], [-2.95, 5.47, 9.523], [-1.555, 8.097, 9.594], [0.024, 5.364, 9.594], [-6.244, 10.733, 9.655], [4.62, 2.674, 9.654], [1.519, 2.728, 9.693], [-3.09, 10.71, 9.694], [-4.686, 8.032, 9.766], [-1.598, 2.684, 9.765], [-3.152, 3.709, 10.077], [-4.575, 6.175, 10.077], [1.506, 0.908, 10.228], [-4.672, 11.608, 10.228], [-3.1, 8.924, 10.3], [-0.033, 3.612, 10.298], [3.104, 3.524, 10.295], [-6.266, 8.994, 10.296], [-1.42, 6.352, 10.334], [0.196, 7.286, 11.59], [1.272, 1.198, 12.204], [-4.537, 11.26, 12.205], [3.282, 3.072, 12.449], [-6.567, 9.373, 12.451], [-3.151, 8.839, 12.45], [-0.132, 3.61, 12.449], [1.92, 5.344, 12.806], [-5.28, 7.057, 12.81], [3.457, 2.692, 15.265], [-6.807, 9.712, 15.268], [-3.092, 8.615, 15.325], [-0.296, 3.77, 15.32], [-4.481, 11.06, 15.48], [1.128, 1.342, 15.473], [2.01, 5.154, 15.448], [-5.401, 7.232, 15.455], [-4.044, 4.837, 15.416], [-1.71, 6.185, 15.612], [-4.03, 4.844, 18.175], [-0.286, 3.76, 18.137], [-6.795, 9.677, 18.131], [-3.094, 8.63, 18.144], [3.432, 2.719, 18.122], [2.041, 5.107, 18.163], [1.115, 1.35, 18.105], [-5.424, 7.28, 18.174], [-1.7, 6.19, 18.2], [-4.48, 11.046, 18.114], [-1.686, 6.196, 20.902], [2.035, 5.117, 20.852], [-4.477, 11.048, 20.855], [-5.418, 7.272, 20.869], [1.113, 1.347, 20.841], [-0.293, 3.768, 20.882], [3.44, 2.693, 20.859], [-3.091, 8.618, 20.894], [-4.017, 4.853, 20.916], [-6.806, 9.7, 20.87]]}}], "notes_on_the_results": {"notes": ["the search could add or remove atoms at the chemical potentials given, as if from a reservoir, and the interface energy includes what that gained; had the two crystals been their only source, with pure elements left over, the same cells would give 2.04 J/m², or less if those elements reacted in turn"]}, "run_times": ["structure search with the learned potential PET-MAD, 3 runs (122 to 221 atoms): 588 to 741 s each on 16 vCPUs (AMD EPYC).", "r²SCAN relaxation in our DFT code, 2 runs (166 to 221 atoms): 196 to 605 s each on 16 vCPUs (AMD EPYC).", "r²SCAN single point in our DFT code (166 atoms): 614 s on 16 vCPUs (AMD EPYC).", "r²SCAN single point in our DFT code (221 atoms): 238 s on 16 vCPUs (Intel Xeon)."]}